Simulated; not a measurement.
{"formula": "Ba5P3", "space_group": "C2/m", "property": "orbital make-up of the electronic states", "method": {"name": "r²SCAN+rVV10, with Löwdin's projections of the states", "program": "our DFT code", "known_error": "In our tests on 61 crystals, our DFT code and VASP agreed within 0.05 eV on a centre and 1 point on a share nine times in ten, but another choice of orbitals often changes a share by 10 to 60% of itself, and typically moves a centre by 0.1 eV, or by 0.3 for an early metal's d and 0.7 for a metal's p."}, "notes": ["Our DFT code projects the states on free atoms' orbitals, made orthogonal by Löwdin's method, and our own script averages over energy, so counts and shares are approximate.", "A shell's centre is the mean energy of the middle 80% of its filled states, over all its element's atoms, and its marks are the means around their 10% and 90% points. Its count includes its share of the bonds, so a formally empty shell has one too.", "Energies are from the valence-band top, and states are counted down to −17 eV. A shell may have gaps between its marks, so its centre is a mean and needn't be a level. Weight in a distant band can pull a mark far out, and the centre too.", "The shares of the highest filled and the lowest empty state are means over any states that are degenerate with them. Those within 0.3 eV can differ, since a flatter band nearby can outweigh that state.", "The rest of the states lies in shells that aren't named, such as most elements' outer s, or in no orbital, as between the atoms. Most metals' empty p shells aren't projected on, so their neighbours' counts and shares take in part of that weight.", "The empty d shell of Ba is projected on for the shares, and not for the counts.", "The d shell of Ba is wide enough to take in part of the neighbours' states, so its weight in the filled states can be too high.", "These states are calculated without spin–orbit coupling, which would split Ba 5p.", "The remaining notes are on the crystal's structure and ground state.", "r²SCAN+rVV10 can choose the wrong magnetic order, or give one to a crystal that really has none."], "caution": "The crystal's structure or ground state is in some doubt; see the notes after the results.", "structure": {"cell": {"a": 7.841, "b": 17, "c": 8.727, "beta": 104.55}, "sites": [["Ba", "4i", 0.2185, 0, 0.4656], ["Ba", "8j", 0.1885, 0.3078, 0.71], ["Ba", "8j", 0.2443, 0.1061, 0.9011], ["P", "4g", 0, 0.2476, 0], ["P", "4h", 0, 0.1598, 0.5], ["P", "4i", 0.4645, 0, 0.2299]], "relaxed_in": "r²SCAN+rVV10", "starting_structure": "a calculated one from the Alexandria database"}, "values": {"filled_shells": {"Ba 5p": {"electrons_per_atom": 6.0, "centre_eV": -14.45, "lower_mark_eV": -15.0, "upper_mark_eV": -13.9}, "P 3p": {"electrons_per_atom": 4.9, "centre_eV": -2.24, "lower_mark_eV": -2.9, "upper_mark_eV": -1.6}}, "shares_within_0.3_eV_of_the_valence_band_top_percent": {"Ba 5d": 68, "P 3p": 12, "the rest": 20}, "shares_within_0.3_eV_of_the_conduction_band_bottom_percent": {"Ba 5d": 83, "P 3p": 6, "the rest": 11}, "shares_of_the_highest_filled_state_percent": {"Ba 5d": 64, "P 3p": 18, "the rest": 18}, "shares_of_the_lowest_empty_state_percent": {"Ba 5d": 84, "P 3p": 5, "the rest": 11}}, "ground_state": {"method": "r²SCAN+rVV10", "program": "our DFT code", "energy_above_hull_meV_per_atom": 51, "magnetic_order": "antiferromagnetic"}, "notes_on_the_results": {"notes": ["The highest energy at which Ba 5p holds most of the states is −13.79 eV, and the next band begins 3.80 eV above that.", "The remaining notes are on the crystal's structure and ground state.", "The crystal lies 51 meV per atom above another structure of this formula, one built by analogy in space group P6_3/mcm.", "Each spin is spread over several atoms or lies between them. The spin density's absolute value adds up to 0.62 μB per formula unit, and the moments within atomic spheres, without their signs, to 0.08. The state that counts as parallel spins has a net moment of 0.48 μB per formula unit.", "In its magnetic order, a distortion strains the crystal by up to 0.3% and shifts atoms by up to 0.02 Å, which is averaged out in the structure that is given."]}, "run_times": {"this_property": ["Our DFT code, r²SCAN+rVV10 single point with density of states, 4 runs (32 atoms, 36 k-points, 210-point k-mesh for the density of states, spin-polarised): 9.1 to 17 min each on 16 vCPUs (Intel Xeon), summing to 51 min.", "Of these, the runs added for the analysis of the shells (methods run: r²SCAN+rVV10) used 6.3 vCPU-hours.", "A calculation may also rest on runs that weren't added for it."]}}